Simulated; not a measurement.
{"title": "Selective deposition: a molecule's loss from a full layer of Hacac [acetylacetone (enol)] on amorphous Al₂O₃ with 7.2 OH per nm², by H₂O [water]", "notation": "A star marks what is bound to the surface. Where an atom or a bond is called the face's, it may be the layer's.", "scope": "Only a few sorts of loss were searched, and “the by-product” is whatever leaves the layer. No other isomer of what leaves was searched.", "series": [{"series": "Selective deposition: a molecule's loss from a layer of Hacac [acetylacetone (enol)] on each surface, by H₂O [water]", "what_changes": "the surface"}, {"series": "Selective deposition: a molecule's loss from a layer of each inhibitor on amorphous Al₂O₃ with 7.2 OH per nm², by H₂O [water]", "what_changes": "the inhibitor"}, {"series": "Selective deposition: a molecule's loss from a layer of Hacac [acetylacetone (enol)] on amorphous Al₂O₃ with 7.2 OH per nm², by each co-reactant", "what_changes": "the co-reactant"}], "method": {"slab": "The slab was cut from a glass that the learned potential PET-MAD-S 1.6 quenched from the melt, and that r²SCAN+rVV10 relaxed to zero stress. Its lower part is held, and carries three split water molecules. That potential placed the water, and annealed the slab, and r²SCAN+rVV10 then chose among several forms. It carries a layer of C₅H₇O₂ from Hacac, held by O–Al bonds, in place of some of the face's OH (Hacac + OH* → C₅H₇O₂* + H₂O), with 4 in the cell, or 3.6 per nm². Learned potentials proposed that packing, and it's full by our own criterion. For each sort of loss up to three molecules were tried, from the half that the potential finds better held (or the nearest pairs, for a disulfide), and the easiest is given. A weaker one may go sooner, and the last ones later. For this record DFT relaxed all but the 52 held atoms of the slab's 159 (Al₃₆C₂₀H₃₈O₆₅), in a periodic cell of 10.36 by 10.70 Å at 90° (1.11 nm²) that is 30 Å high.", "dft": "Plane-wave PAW DFT, with a cutoff of 540 eV (around which the plane waves fade out), the Γ point alone, Gaussian smearing of 0.01 eV and a dipole correction. Each gas is one molecule in a box, at the same cutoff. Structures were converged on r²SCAN+rVV10's own forces, to 0.03 eV/Å unless a doubt says otherwise, by our optimiser, in which a learned potential only chooses the next point. Each energy is then a single point with a search for lower electronic states, magnetic ones included. The values in HSE06-D3(BJ), optB88-vdW, rev-vdW-DF2 and ωB97M-V are such single points on r²SCAN+rVV10's structures, and not those methods' own minima or saddles.", "search_for_poses": "The bound state is the lowest unreacted one that the searches for reactions met, so only places near the reacting sites were tried.", "search_for_reactions": "The sorts of reaction were chosen by rule, from the molecule's groups and the face's sites. Each was searched with the potential PET-MAD (PET-MAD-S 1.6, learned from r²SCAN without spin), with D3(BJ) added, from many docked starts at a few sites of each kind, by climbing from half-made bonds and by driving them. DFT followed the likeliest paths of the likeliest sorts, going by their tops and by how firmly their products are held. A product is its own path's, and a lower one may lie at another site. A saddle has a negative curvature in DFT, and was followed down on both sides. No barrier was searched for between the gas, the bound state and a path's own start. A lower path, or another reaction altogether, may exist.", "warnings": "The optimiser's points go through the program's interface for dynamics, which can warn of a trajectory's energy whenever the search jumps to an unrelated structure. A real change of electronic state at a given structure shows against its single point, and is then listed as a doubt.", "states": "All of these are r²SCAN+rVV10's, unless a key names another method. An atom's number is its place in the cell, and a bonded neighbour is any atom within about 1.3 times the sum of the covalent radii, which at a saddle can be a mere contact. Energies count from the surface before the step, with any arriving gas far away. An imaginary wavenumber is from DFT's curvature along a direction that the optimiser's model gave, so its size is a lower limit. A slab's gap and edges are those of the whole thin slab at its k-points, surface states and underside included, so they aren't the material's own. Where a molecule has no bound empty level, its LUMO is a state of its box. The dipole is the whole cell's, and is positive where its positive end is on top. Lists of vibrations hold the other atoms still, and so can give a smaller imaginary one. Positions are those of the molecule and the atoms that hold it, with the vacuum along +z."}, "known_errors": ["This method's transition states missed our check against measurements: r²SCAN+rVV10 put 18 of 19, mostly of small molecules on silicon and metals, lower against the gas than experiments do, and was off by 0.38 eV on average (76% of their mean size, or 3.7 decades in a rate at 250 °C), and rev-vdW-DF2 by 0.30 eV (59%). A second check judged r²SCAN+rVV10's mean errors by pass marks that we fixed beforehand. Its measurements are mostly of small molecules, and its desorptions mostly of weakly bound ones, near 200 K. The 55 free-energy barriers to desorption from metals were 22% off, mostly too high, which passes, but is no better than guessing one value for all (rev-vdW-DF2 was 30% off, mostly too low, and misses). Without Au and Ag r²SCAN+rVV10's error is 32%, which would miss. The 31 on bare oxides and graphite were 18% off, which passes (rev-vdW-DF2 was 29% off, and misses). The 20 prefactors of desorption were 1.5 decades off, mostly too high, which only just passes, but is no better than guessing one value for all. The 16 free-energy barriers to a first reaction on metals were 26% off, mostly too low, which misses (rev-vdW-DF2 was 26% off, mostly too low, and misses). The 14 free-energy barriers to a layer's decomposition on metals were 51% off, mostly too high, which misses, and is no better than guessing one value for all (rev-vdW-DF2 was 50% off, and misses). The worst was four times too high, in a perfect layer that left its fragments no free site, and 3 more layers gave no value. The 10 chances that a precursor reacts at a collision were 4.2 decades off, too high in 8, which misses, and is no better than guessing one value for all (rev-vdW-DF2 was 4.0 decades off, too high in 8, and misses). About half of those references are our estimates from the dose that saturates a face, whereas the calculation is for its best site. The 12 chances that H₂ or CH₄ reacts at a collision with a metal were 1.6 decades off, too high in 12, which passes (rev-vdW-DF2 was 1.0 decades off, too high in 10, and passes). The 43 full layers' densities were 27% off, which misses. On metals the outcome was right for 42 of 43 molecules that react on heating, and 18 of 27 that leave whole, which misses. Another 5 of its slowest cases hadn't ended. No rate was checked for a precursor of Mo, Ru or Hf, on a native oxide, or for any precursor on a layer.", "Outside the rates, energies are electronic ones, extrapolated to no smearing, with no zero-point, thermal or entropy terms and no spin–orbit coupling. They hold for this slab and coverage, and the slab's size wasn't varied for this case.", "The layer is one small, perfect patch, and its neighbours' rearranging adds noise to every energy. A molecule beside a gap, a step or an earlier loss may go much sooner. One that has made further bonds to the face or to its neighbours, which this layer leaves out, may go much later.", "These are calculated steps on ideal slabs, and no forecast of whether or where a film grows, even where the methods agree. A rule that we built on such steps called 22 of 50 published cases of selective deposition rightly (44%), where always saying “no selectivity” gets 25.", "The Al₂O₃ slab isn't in its lowest form. The values here count from the slab as it was prepared, unless they say otherwise."], "doubts": ["This is one patch of 1.1 nm² of one glass, whose sites differ from each other and from other patches'.", "Some of these results are doubtful; see the notes after them."], "binding": {"value": {"quantity": "adsorption energy, which is negative where it binds. With its sign turned it's the barrier to desorption, if none lies in the way of adsorption", "eV": {"r²SCAN+rVV10": -0.89, "HSE06-D3(BJ)": -0.79, "optB88-vdW": -0.88, "rev-vdW-DF2": -0.8, "ωB97M-V": -0.82}, "agreement": "The slab's 5 methods with dispersion agree on the sign, and span 0.10 eV, or 11% of r²SCAN+rVV10's value."}, "held_by": "1 hydrogen bond between its O and the face's H and 1 hydrogen bond between its H and the face's O", "shortest_distances_Å": {"its O to the face's H": 1.71, "its H to the face's O": 1.73}, "states": {"the surface alone": {"bonded_neighbours_Å": {"H100": "O99 0.96", "O120": "C119 1.24"}, "bader_charges_e": {"H100": 0.6, "O120": -1.21}, "gap_eV": {"r²SCAN+rVV10": 2.84, "HSE06-D3(BJ)": 3.71}, "band_edges_from_the_vacuum_eV": {"r²SCAN+rVV10": {"highest_filled": -4.69, "lowest_empty": -1.85}, "HSE06-D3(BJ)": {"highest_filled": -5.14, "lowest_empty": -1.42}}, "dipole_e_Å": 0.87}, "the free molecule": {"bonded_neighbours_Å": {"O160": "H161 0.96, H162 0.96", "H162": "O160 0.96"}, "bader_charges_e": {"O160": -1.13, "H162": 0.57}, "homo_lumo_gap_eV": {"r²SCAN+rVV10": 7.22, "HSE06-D3(BJ)": 7.97}}, "the bound molecule": {"bonded_neighbours_Å": {"H100": "O99 0.98", "O120": "C119 1.25", "O160": "H161 0.97, H162 0.99", "H162": "O160 0.99"}, "bader_charges_e": {"H100": 0.65, "O120": -1.22, "O160": -1.21, "H162": 0.63, "sum over the atoms from the gas": 0.0}, "gap_eV": {"r²SCAN+rVV10": 3.09, "HSE06-D3(BJ)": 3.95}, "dipole_e_Å": 0.85}}, "vibrations": {"method": "r²SCAN+rVV10, harmonic, with imaginary wavenumbers written as negative", "moving_atoms": "H3O2", "zero_point_energy_less_the_reactants_eV": 0.11, "wavenumbers_per_cm": [3781, 3345, 3207, 1648, 1153, 1022, 963, 800, 496, 447, 432, 271, 221, 152, 81]}, "positions_Å": "O99 7.43 1.60 16.27; H100 6.77 1.78 16.97; C119 3.91 -0.68 18.89; O120 4.06 -0.01 17.84; O160 5.48 2.30 17.97; H161 5.17 2.94 17.32; H162 4.88 1.52 17.89"}, "reactions": [{"sort": "the group's replacement by the co-reactant", "equation": "C₅H₇O₂* + H₂O → Hacac + OH*", "reacting_bonds": {"where_the_path's_search_began": "at an Al atom bonded to six O, for the first molecule that was tried", "bonds_to_form": ["H161–O134", "O160–Al88"], "bonds_to_break": ["O160–H161"], "bonds_free_to_break_or_stay": ["O134–Al88", "O138–Al87", "O138–Al88"]}, "outcome": "Two saddles were found on the path.", "values": [{"quantity": "barrier, from the bound molecule to the highest saddle", "eV": {"r²SCAN+rVV10": 1.35, "HSE06-D3(BJ)": 1.35, "optB88-vdW": 1.33, "rev-vdW-DF2": 1.33, "ωB97M-V": 1.28}, "agreement": "The slab's 5 methods with dispersion span 0.07 eV, or 5% of r²SCAN+rVV10's value."}, {"quantity": "energy of the highest saddle, from the reactants apart", "eV": {"r²SCAN+rVV10": 0.47, "HSE06-D3(BJ)": 0.56, "optB88-vdW": 0.45, "rev-vdW-DF2": 0.53, "ωB97M-V": 0.46}, "agreement": "The slab's 5 methods with dispersion agree on the sign, and span 0.11 eV, or 23% of r²SCAN+rVV10's value."}, {"quantity": "energy of the path's last minimum, from the reactants apart. It lies near or above the products apart, and no barrier between the two is known", "eV": {"r²SCAN+rVV10": 0.32, "HSE06-D3(BJ)": 0.52, "optB88-vdW": 0.34, "rev-vdW-DF2": 0.42, "ωB97M-V": 0.35}, "agreement": "The slab's 5 methods with dispersion agree on the sign, and span 0.20 eV, or 62% of r²SCAN+rVV10's value."}, {"quantity": "reaction energy with the by-product in the gas, from the reactants apart", "eV": {"r²SCAN+rVV10": 0.29, "HSE06-D3(BJ)": 0.15, "optB88-vdW": 0.41, "rev-vdW-DF2": 0.14, "ωB97M-V": 0.52}, "agreement": "The slab's 5 methods with dispersion agree on the sign, and span 0.38 eV, or 131% of r²SCAN+rVV10's value."}], "notes": ["Where two minima follow each other on the path, the saddle between them wasn't located. They can differ in conformation or in bonding."], "states": [{"state": "the path's start", "is": "a minimum", "energy_eV": -0.89, "lengths_Å": {"H161–O134": 3.14, "O160–Al88": 4.67, "O160–H161": 0.97, "O134–Al88": 1.91, "O138–Al87": 1.96, "O138–Al88": 1.99}, "bonded_neighbours_Å": {"Al87": "O61 1.78, O50 1.92, O81 1.93, O56 1.93, O70 1.95, O138 1.96", "Al88": "O89 1.83, O80 1.85, O134 1.91, O77 1.93, O138 1.99, O56 2.11", "O134": "C133 1.26, Al88 1.91", "O138": "C136 1.31, Al87 1.96, Al88 1.99", "O160": "H161 0.97, H162 0.99", "H161": "O160 0.97"}, "bader_charges_e": {"Al87": 2.6, "Al88": 2.6, "O134": -1.32, "O138": -1.4, "O160": -1.21, "H161": 0.59, "sum over the atoms from the gas": 0.0}, "gap_eV": {"r²SCAN+rVV10": 3.09, "HSE06-D3(BJ)": 3.95}, "dipole_e_Å": 0.85}, {"state": "saddle 1", "is": "a saddle", "energy_eV": 0.47, "lengths_Å": {"H161–O134": 1.89, "O160–Al88": 2.95, "O160–H161": 0.97, "O134–Al88": 3.3, "O138–Al87": 1.97, "O138–Al88": 1.93}, "angles_deg": {"O160–H161–O134": 148, "Al88–O134–H161": 62, "H161–O160–Al88": 80, "O134–Al88–O160": 52, "O138–Al88–O160": 95}, "imaginary_wavenumber_per_cm": 88, "bonded_neighbours_Å": {"Al87": "O61 1.78, O81 1.89, O50 1.93, O70 1.94, O56 1.95, O138 1.97", "Al88": "O89 1.81, O80 1.86, O77 1.89, O56 1.89, O138 1.93", "O134": "C133 1.23", "O138": "C136 1.34, Al88 1.93, Al87 1.97", "O160": "H162 0.97, H161 0.97", "H161": "O160 0.97"}, "bader_charges_e": {"Al87": 2.6, "Al88": 2.59, "O134": -1.2, "O138": -1.43, "O160": -1.22, "H161": 0.59}, "gap_eV": {"r²SCAN+rVV10": 3.24, "HSE06-D3(BJ)": 4.11}, "dipole_e_Å": 0.66}, {"state": "intermediate 1", "is": "a minimum", "energy_eV": -0.11, "lengths_Å": {"H161–O134": 1.45, "O160–Al88": 1.9, "O160–H161": 1.03, "O134–Al88": 3.75, "O138–Al87": 1.98, "O138–Al88": 2.05}}, {"state": "intermediate 2", "is": "a minimum", "energy_eV": -0.11, "lengths_Å": {"H161–O134": 1.45, "O160–Al88": 1.9, "O160–H161": 1.03, "O134–Al88": 3.75, "O138–Al87": 1.98, "O138–Al88": 2.05}}, {"state": "saddle 2", "is": "a saddle", "energy_eV": 0.37, "lengths_Å": {"H161–O134": 0.98, "O160–Al88": 1.79, "O160–H161": 1.95, "O134–Al88": 3.56, "O138–Al87": 1.99, "O138–Al88": 2.14}, "angles_deg": {"O160–H161–O134": 120, "Al88–O134–H161": 14, "H161–O160–Al88": 89, "O134–Al88–O160": 44, "O138–Al88–O160": 84}, "imaginary_wavenumber_per_cm": 165, "bonded_neighbours_Å": {"Al87": "O61 1.78, O56 1.91, O50 1.92, O81 1.93, O70 1.95, O138 1.99", "Al88": "O160 1.79, O89 1.80, O80 1.85, O77 1.97, O138 2.14, O56 2.20", "O134": "H161 0.98, C133 1.30", "O138": "C136 1.30, Al87 1.99, Al88 2.14", "O160": "H162 0.96, Al88 1.79", "H161": "O134 0.98"}, "bader_charges_e": {"Al87": 2.6, "Al88": 2.6, "O134": -1.18, "O138": -1.38, "O160": -1.39, "H161": 0.66}, "gap_eV": {"r²SCAN+rVV10": 2.39, "HSE06-D3(BJ)": 3.21}, "dipole_e_Å": 0.94}, {"state": "the path's end", "is": "a minimum", "energy_eV": 0.32, "lengths_Å": {"H161–O134": 0.98, "O160–Al88": 1.78, "O160–H161": 2.44, "O134–Al88": 3.36, "O138–Al87": 2.0, "O138–Al88": 2.08}, "bonded_neighbours_Å": {"Al87": "O61 1.78, O56 1.89, O50 1.92, O81 1.94, O70 1.95, O138 2.00", "Al88": "O160 1.78, O89 1.80, O80 1.84, O77 2.00, O138 2.08, O56 2.35", "O134": "H161 0.98, C133 1.29", "O138": "C136 1.31, Al87 2.00, Al88 2.08", "O160": "H162 0.96, Al88 1.78", "H161": "O134 0.98"}, "bader_charges_e": {"Al87": 2.6, "Al88": 2.6, "O134": -1.18, "O138": -1.4, "O160": -1.39, "H161": 0.65}, "gap_eV": {"r²SCAN+rVV10": 2.45, "HSE06-D3(BJ)": 3.28}, "dipole_e_Å": 0.93}, {"state": "the surface after the step", "is": "a minimum", "lengths_Å": {"O160–Al88": 1.87}, "bonded_neighbours_Å": {"Al87": "O61 1.80, O81 1.89, O160 1.91, O50 1.94, O70 1.95, O56 1.98", "Al88": "O89 1.81, O80 1.84, O56 1.85, O160 1.87, O77 1.90", "O160": "H162 0.97, Al88 1.87, Al87 1.91"}, "bader_charges_e": {"Al87": 2.6, "Al88": 2.59, "O160": -1.45}, "gap_eV": {"r²SCAN+rVV10": 3.21, "HSE06-D3(BJ)": 4.07}, "band_edges_from_the_vacuum_eV": {"r²SCAN+rVV10": {"highest_filled": -4.88, "lowest_empty": -1.67}, "HSE06-D3(BJ)": {"highest_filled": -5.34, "lowest_empty": -1.27}}, "dipole_e_Å": 0.65, "other_bonds_since_the_reactants": "Al87–O160 formed"}, {"state": "the leaving gas", "is": "a molecule of C₅H₈O₂", "lengths_Å": {"H161–O134": 1.03}, "bonded_neighbours_Å": {"O134": "H161 1.03, C133 1.31", "O138": "C136 1.25", "H161": "O134 1.03"}, "bader_charges_e": {"O134": -1.2, "O138": -1.2, "H161": 0.64}, "homo_lumo_gap_eV": {"r²SCAN+rVV10": 4.08, "HSE06-D3(BJ)": 4.96}}], "vibrations_at_its_top": {"method": "r²SCAN+rVV10, harmonic, with imaginary wavenumbers written as negative", "moving_atoms": "C5H9O4", "zero_point_energy_less_the_reactants_eV": 0.06, "wavenumbers_per_cm": [3704, 3643, 3167, 3156, 3142, 3126, 3086, 3056, 3010, 1691, 1670, 1595, 1490, 1471, 1450, 1441, 1411, 1391, 1351, 1241, 1207, 1060, 1050, 1021, 1015, 942, 909, 816, 691, 666, 635, 583, 570, 527, 512, 499, 465, 454, 419, 389, 372, 361, 296, 223, 220, 208, 173, 168, 152, 115, 109, 105, 82, -79]}, "positions_Å": {"saddle 1": "O50 10.62 7.42 12.63; O56 8.62 5.93 13.55; O61 10.94 5.53 14.49; O70 8.84 8.55 13.99; O77 6.52 7.07 14.78; O80 6.04 4.64 14.88; O81 11.34 8.08 15.19; Al87 9.98 7.03 14.41; Al88 7.63 5.58 15.13; O89 8.74 4.17 15.38; C132 6.94 7.48 20.02; C133 7.36 7.23 18.58; O134 6.55 7.39 17.67; C135 8.70 6.74 18.41; C136 9.39 6.49 17.26; C137 10.78 5.98 17.37; O138 8.90 6.70 16.03; H139 7.72 7.97 20.60; H140 6.75 6.51 20.49; H141 6.02 8.06 20.04; H142 9.25 6.55 19.32; H143 11.03 5.78 18.40; H144 10.86 5.07 16.78; H145 11.49 6.68 16.94; O160 6.29 4.64 17.58; H161 6.03 5.58 17.60; H162 5.88 4.31 16.77", "the surface after the step": "O50 10.64 7.43 12.65; O56 8.63 5.94 13.49; O61 10.94 5.55 14.54; O70 8.83 8.57 13.98; O77 6.51 7.12 14.80; O80 6.06 4.68 14.92; O81 11.35 8.08 15.21; Al87 9.97 7.06 14.44; Al88 7.65 5.61 15.02; O89 8.73 4.19 15.31; O160 8.88 6.67 15.96; H162 9.41 6.07 16.50"}}], "rates": {"about": "Rates are by transition-state theory, from each named method's energies on r²SCAN+rVV10's structures, with a value for each temperature. The spread is the range of the methods' logarithms. rev-vdW-DF2 and optB88-vdW are close kin, so their agreement shows little. Gases are ideal, with their translation, rigid rotation, symmetry number and spin. Calculated vibrations are r²SCAN+rVV10's harmonic ones, of the whole molecule and of the surface's light atoms that it engages. A small imaginary one counts as real, and any under 50 cm⁻¹ is raised to that. Every site is taken to cover 0.2 nm², to match the calculated one, to ignore its neighbours and to trap each molecule that strikes it while it's empty. Desorption follows from that by detailed balance. “At once” marks a constant over kT/h, about 10¹³ s⁻¹, where this theory fails and no spread is given. A reaction's rate is how fast an unreacted site is converted for good, if that were its only reaction. A layer's group that leaves as a molecule counts as lost only once it's in the gas. The rate includes the wait for a molecule, so it can't exceed the collisions, and methods that all reach that limit may still differ on the barrier. Tunnelling, other conformers and a weakly bound molecule's free gliding are left out, so the spread isn't the whole error. These are single steps on an ideal face, and not rates of growth.", "celsius": [150, 250, 350, 450], "gas_pressure_Pa": 10, "log10_collisions_with_a_site_per_second": [4.8, 4.7, 4.7, 4.7], "the_whole_molecule": {"vibrations": "calculated", "entropy_of_adsorption_J_per_mol_K_at_250_C_and_1_bar": -147, "desorption": {"log10_prefactor_per_second_at_250_C": 16.2, "arrhenius_activation_energy_eV_at_250_C": {"r²SCAN+rVV10": 0.78, "rev-vdW-DF2": 0.7, "optB88-vdW": 0.78, "HSE06-D3(BJ)": 0.69, "ωB97M-V": 0.72}, "log10_rate_constant_per_second": {"r²SCAN+rVV10": [6.8, 8.6, 9.8, 10.7], "rev-vdW-DF2": [7.9, 9.5, 10.5, 11.3], "optB88-vdW": [6.9, 8.7, 9.9, 10.7], "HSE06-D3(BJ)": [8.0, 9.6, 10.6, 11.4], "ωB97M-V": [7.6, 9.2, 10.3, 11.1], "spread": [1.2, 1.0, 0.8, 0.7]}}, "log10_share_of_sites_taken_if_it_did_not_react": {"r²SCAN+rVV10": [-2.1, -3.9, -5.1, -6.0], "rev-vdW-DF2": [-3.1, -4.7, -5.9, -6.6], "optB88-vdW": [-2.1, -4.0, -5.2, -6.1], "HSE06-D3(BJ)": [-3.2, -4.9, -5.9, -6.7], "ωB97M-V": [-2.8, -4.5, -5.6, -6.5], "spread": [1.1, 1.0, 0.8, 0.7]}}, "reactions": [{"equation": "C₅H₇O₂* + H₂O → Hacac + OH*", "vibrations": "calculated", "over_its_transition_state_from_the_bound_molecule": {"log10_prefactor_per_second_at_250_C": 13.4, "arrhenius_activation_energy_eV_at_250_C": {"r²SCAN+rVV10": 1.35, "rev-vdW-DF2": 1.33, "optB88-vdW": 1.32, "HSE06-D3(BJ)": 1.35, "ωB97M-V": 1.28}, "log10_rate_constant_per_second": {"r²SCAN+rVV10": [-2.6, 0.4, 2.5, 4.0], "rev-vdW-DF2": [-2.4, 0.6, 2.7, 4.2], "optB88-vdW": [-2.3, 0.7, 2.7, 4.2], "HSE06-D3(BJ)": [-2.6, 0.4, 2.5, 4.0], "ωB97M-V": [-1.8, 1.1, 3.1, 4.5], "spread": [0.8, 0.7, 0.6, 0.5]}}, "log10_reverse_rate_constant_per_second": {"r²SCAN+rVV10": [11.5, 11.9, 12.1, 12.3], "rev-vdW-DF2": [11.9, 12.2, 12.4, 12.5], "optB88-vdW": [12.0, 12.3, 12.4, 12.6], "HSE06-D3(BJ)": [12.8, 12.9, 13.0, 13.1], "ωB97M-V": [11.9, 12.2, 12.4, 12.5], "spread": [1.3, 1.0, 0.9, 0.8]}, "log10_chance_that_a_colliding_molecule_reacts_before_it_leaves": {"r²SCAN+rVV10": [-9.5, -8.2, -7.3, -6.7], "rev-vdW-DF2": [-10.3, -8.9, -7.9, -7.1], "optB88-vdW": [-9.2, -8.0, -7.2, -6.5], "HSE06-D3(BJ)": [-10.6, -9.1, -8.1, -7.3], "ωB97M-V": [-9.4, -8.1, -7.3, -6.6], "spread": [1.4, 1.1, 0.9, 0.8]}, "log10_rate_per_site_per_second": {"r²SCAN+rVV10": [-4.7, -3.5, -2.6, -2.0], "rev-vdW-DF2": [-5.5, -4.1, -3.2, -2.5], "optB88-vdW": [-4.5, -3.3, -2.5, -1.9], "HSE06-D3(BJ)": [-5.8, -4.4, -3.4, -2.7], "ωB97M-V": [-4.6, -3.4, -2.6, -1.9], "spread": [1.3, 1.1, 0.9, 0.8]}}]}, "notes_on_the_results": {"doubts": ["The layer is crowded, in that its weakest molecule gains 0.7 eV less than a lone one in r²SCAN+rVV10. Any one molecule's loss can relieve that, so a fast loss may only thin the layer."]}, "run_times": ["r²SCAN+rVV10 relaxation, with the learned potential PET-MAD choosing the steps, 5 runs (147 to 162 atoms): 41 to 267 s each on 16 vCPUs (AMD EPYC, Intel Xeon).", "r²SCAN+rVV10 single point, with a search for lower electronic states, 11 runs (147 to 162 atoms): 49 to 182 s each on 16 vCPUs (AMD EPYC, Intel Xeon).", "r²SCAN+rVV10 relaxation of a molecule in the DFT code, with the learned potential PET-MAD choosing the steps, 2 runs (3 to 15 atoms): 14 to 127 s each on 8 vCPUs (AMD EPYC, Intel Xeon).", "r²SCAN+rVV10 single point of a molecule in the DFT code, with a search for lower electronic states, 2 runs (3 to 15 atoms): 15 to 119 s each on 8 vCPUs (AMD EPYC, Intel Xeon).", "search for the step's paths with the learned potential PET-MAD and D3(BJ) (162 atoms): 12,658 s on 32 vCPUs (AMD EPYC).", "r²SCAN+rVV10 search for saddles and their ends in the DFT code, with the learned potential PET-MAD choosing the steps (162 atoms): 1,534 s on 16 vCPUs (Intel Xeon).", "anneals by molecular dynamics, and relaxations with a learned potential, and not DFT (147 atoms): 51 s on one shared H100.", "rev-vdW-DF2 single point of a molecule in the DFT code, with a search for lower electronic states, 2 runs (3 to 15 atoms): 9 to 98 s each on 8 vCPUs (AMD EPYC, Intel Xeon).", "optB88-vdW single point of a molecule in the DFT code, with a search for lower electronic states, 2 runs (3 to 15 atoms): 16 to 102 s each on 8 vCPUs (AMD EPYC, Intel Xeon).", "HSE06-D3(BJ) single point of a molecule in the DFT code, with a search for lower electronic states, 2 runs (3 to 15 atoms): 10 to 140 s each on 8 vCPUs (AMD EPYC, Intel Xeon).", "ωB97M-V single point of a molecule in the DFT code, with a search for lower electronic states, 2 runs (3 to 15 atoms): 44 to 286 s each on 8 vCPUs (AMD EPYC, Intel Xeon).", "rev-vdW-DF2 single point, with a search for lower electronic states (159 atoms): 48 s on 16 vCPUs (AMD EPYC).", "optB88-vdW single point, with a search for lower electronic states (159 atoms): 60 s on 16 vCPUs (AMD EPYC).", "HSE06-D3(BJ) single point, with a search for lower electronic states (159 atoms): 16 s on one H100.", "ωB97M-V single point, with a search for lower electronic states (159 atoms): 26 s on one H200.", "rev-vdW-DF2 single points on 5 structures in the DFT code, with a search for lower electronic states (162 atoms): 464 s on 16 vCPUs (Intel Xeon).", "optB88-vdW single points on 5 structures in the DFT code, with a search for lower electronic states (162 atoms): 312 s on 16 vCPUs (Intel Xeon).", "HSE06-D3(BJ) single points on 5 structures in the DFT code, with a search for lower electronic states (162 atoms): 1,095 s on 16 vCPUs (Intel Xeon).", "ωB97M-V single points on 5 structures in the DFT code, with a search for lower electronic states (162 atoms): 5,465 s on 16 vCPUs (Intel Xeon).", "r²SCAN+rVV10 force constants by finite differences in the DFT code, 12 runs (147 to 162 atoms): 180 to 974 s each on 16 vCPUs (AMD EPYC, Intel Xeon).", "r²SCAN+rVV10 force constants by finite differences in the DFT code, 2 runs (3 to 15 atoms): 57 to 1,172 s each on 8 vCPUs (AMD EPYC, Intel Xeon)."]}